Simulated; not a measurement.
{"formula": "CaNiIn", "space_group": "Pnma", "property": "Bader charges", "method": {"name": "r²SCAN, with Bader's analysis of the density", "program": "our DFT code", "known_error": "In our tests on over 100 crystals, our DFT code's and VASP's mean charges of an element differed by 0.01 e in the median, and by about 0.3 e at most, in perchlorates, where our DFT code's match a calculation with all the electrons."}, "notes": ["A Bader charge is not an oxidation state: in a salt it's usually smaller, and in an alloy it also counts how the atoms share the space.", "Our own script averages the atoms' charges, and gives any maximum of the density on a bond between two like atoms of a non-metal or metalloid to those atoms.", "Electrons between the atoms, as in an electride, count as an atom's unless the density has a maximum there."], "values": {"mean_charges_e": {"Ca": 1.32, "Ni": -0.96, "In": -0.37}, "mean_basin_volumes_Å3": {"Ca": 14.3, "Ni": 22.2, "In": 26.1}}, "structure": {"cell": {"a": 7.183, "b": 4.304, "c": 8.096}, "sites": [["Ca", "4c", 0.0278, 0.25, 0.1773], ["Ni", "4c", 0.281, 0.25, 0.8748], ["In", "4c", 0.1501, 0.25, 0.5634]], "relaxed_in": "r²SCAN", "starting_structure": "a calculated one from the Alexandria database"}, "ground_state": {"method": "r²SCAN", "program": "our DFT code", "energy_above_hull_meV_per_atom": 47, "magnetic_order": "none"}, "run_times": {"this_property": ["Our DFT code, r²SCAN single point with Bader charges (12 atoms, 360 k-points): 15 s on 16 vCPUs (AMD EPYC)."]}}